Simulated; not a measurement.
{"stack_from_the_bottom_up": "Si-terminated NiSi2(111) | about 3 O atoms per nm² | Si-terminated NiSi2(111)", "subject": "The electrical resistance and the adhesion of a join that holds foreign atoms, such as an etch, a precursor or the air leaves, as at the floor of a via in a chip's wiring.", "series": ["Conductors on both sides of about 3 O atoms per nm² (what changes is the conductor)", "O between two crystals of Si-terminated NiSi2(111) (what changes is its amount)"], "method": {"structure": "Plane-wave PAW r²SCAN in our DFT code, at 0 K, with a smooth cutoff centred on 540 eV and no spin–orbit coupling. The slab has 125 atoms and 63 Å², with vacuum beyond it and a dipole correction. Its crystals share one plane lattice, at which each bulk was relaxed along the normal. Each lead's outer planes keep that bulk's spacing, and the upper ones move as one block. The rest was relaxed with 14 k-points in the plane and 0.2 eV of Gaussian smearing, without spin.", "search": "The learned potentials PET-MAD-XS and PET-MAD proposed forms, in 855 relaxations and short anneals. Those varied each crystal's translation and twin, the foreign atoms' places, those of a compound's unlike atoms, and the number of each lead's atoms at its face (by whole formula units), which come from or go to its bulk. 4 of 4 independent searches ended within 0.01 J/m² of PET-MAD's lowest. r²SCAN relaxed 12 forms, and the lowest that kept both leads' crystals whole is given, whose start PET-MAD had put 0.05 J/m² over its own. The faces, their orientation and the repeat were chosen, and the foreign atoms were kept at the join and from forming a gas's molecules, so their loss wasn't tried.", "resistance": "Landauer transmission at zero bias between two semi-infinite perfect crystals, from plane-wave PAW DFT in our DFT code, in r²SCAN, PBEsol and LAK (the meta-GGA of Lebeda, Aschebrock and Kümmel), all on one structure. The junction's potential comes from a slab of 215 atoms, with about 15 Å or more of each crystal, k-points that span 38 Å or more, a Gaussian smearing of 0.1 eV and no search for lower electronic states. Each crystal's potential comes from a bulk run of its own. The plane waves fade out smoothly around 540 eV in r²SCAN, 510 eV in PBEsol and 570 eV in LAK. The conductance per area, G, is averaged over the electrons' energies at 300 K, with the atoms at rest, and is summed over 82 inequivalent k-points in r²SCAN, on a fixed mesh of 16×10. With G₁ and G₂ the perfect crystals' ballistic conductances, the specific resistance is 1/G − (1/G₁ + 1/G₂)/2, a formula that takes the arriving electrons' directions to be randomised. 1 fΩ m² is 10⁻¹⁵ Ω m².", "adhesion": "The work of separation is the least that was found for a cut at the join, with the foreign atoms free to take any place on either face, so a fast crack may need more. The leads' atoms only relax after each such move, though that can rebuild a face. None comes from or goes to the bulk on parting, so the faces keep any vacancies of the join. The potentials relaxed 1,043 partings, and r²SCAN their best 6. Those came from two independent searches, whose works differed by 0.02 J/m² (0.9%). They tried other places for the foreign atoms only in cuts that ran among them or within about a plane of the nearest, though then from any depth, and only relaxed the other cuts. Each half keeps the stack's plane lattice, and was shaken and relaxed by r²SCAN, with no other search for reconstructions. The energies are single points with 28 k-points and 0.15 eV of smearing, extrapolated to none, each with a search for lower electronic states, which tries other magnetic orders in r²SCAN only. PBEsol and RPBE use r²SCAN's structures, scaled evenly to their own mean volume of the two leads."}, "checks_and_errors": {"resistance": "This method missed its lab check. On sharp joins of 27 pairs of elemental metals, the main method differed from the resistances measured in cold, mostly sputtered multilayers by a factor of 1.8 on average, with 16 too high, and several off by over threefold. A magnet counted by a quarter of the sum of its two spins' resistances. Without the 4 pairs that mix most in those samples the mean factor was 1.6. Where two pairs' measurements differ by over 75%, it ordered them rightly 83% of the time. Through a layer of h-BN it was many orders of magnitude under the one measurement, whose transferred sheet may not have been in clean contact. We found no usable measurement for a conducting liner, a residue or a compound's join. As a second code, SIESTA with TBtrans repeated 88 of our smaller junctions in PBEsol, on the same structures and by the same formula. Of those, 53 had a liner or residue, and 81 were drawn at random. It gave no result on 2 more. It hadn't finished 2 more. Our DFT code's whole resistance differed from SIESTA's by a median 1.9%, and by at most 17%.", "adhesion": "Works of adhesion missed our lab check, on 12 similar pairs, nearly all with Cu. Clean cells at 0 K differed from the measurements, most of which were made hot, by 99% of their size on average (10 too high).", "our_tests_of_these_stacks": "In 12 stacks, longer leads with refined k-points moved the resistance by under 4%, but by 9% through graphene. In eight, denser k-points moved the work by under 1%. The structure is far less sure. Nearly tied forms have differed twofold in resistance. In ten such joins a repeat of 1.6 to 2 times the area, with nearly the same amount, changed the resistance by a median 11% and by up to 33%. It changed the work by a median 11% and by up to 43%, except that the weakest join's doubled. Those changes include any misses of the searches. In 12 drawn at random, a search of twice the effort from another seed ended over 0.01 J/m² lower twice and higher twice, by up to 0.09 J/m² (about 4% of a typical work). ", "limits": "A join with foreign atoms is in the lowest form that was found with the conductors' faces free to rearrange, and not as a process would leave it. Leads of one conductor are aligned or twinned, so their clean join has no ordinary grain boundary and little or no resistance, whereas two conductors' has its own. The repeat is too small for wide islands. Semilocal functionals can make an oxide or a halide conduct too well."}, "layers_in_r²SCAN": {"lower NiSi2": {"crystal": "fluorite", "surface_cells": 5, "principal_strains_in_the_plane_percent": [0.0, 0.0], "strain_along_the_normal_percent": 0.0}, "O": {"atoms": {"O": 2}, "atoms_per_nm2": 3.2, "range_of_their_heights_A": 0.0}, "upper NiSi2": {"crystal": "fluorite", "surface_cells": 5, "principal_strains_in_the_plane_percent": [0.0, 0.0], "strain_along_the_normal_percent": 0.0, "least_angle_between_its_closest_rows_and_those_of_the_crystal_below_deg": 0, "orientation": "the lower lead's, turned by 180° about the normal"}, "the_conductor's_atoms_at_the_join_beyond_two_perfect_faces": 3}, "resistance": {"by_method": {"r²SCAN": {"specific_resistance_fOhm_m2": 6.35, "conductance_per_fOhm_m2": 0.1235, "perfect_crystal's_ballistic_conductance_per_fOhm_m2": 0.571, "percent_of_channels_reflected": 78.4, "change_in_the_resistance_on_every_other_k_point_percent": 3.4}, "PBEsol": {"specific_resistance_fOhm_m2": 5.31, "conductance_per_fOhm_m2": 0.1439, "perfect_crystal's_ballistic_conductance_per_fOhm_m2": 0.611, "percent_of_channels_reflected": 76.4, "change_in_the_resistance_on_every_other_k_point_percent": -0.2}, "LAK": {"specific_resistance_fOhm_m2": 6.98, "conductance_per_fOhm_m2": 0.1137, "perfect_crystal's_ballistic_conductance_per_fOhm_m2": 0.551, "percent_of_channels_reflected": 79.4, "program's_estimate_of_the_k_sum's_error_in_the_conductance_percent": 0.8}}, "range_across_methods_as_percent_of_their_mean": 26.9, "what_it_adds_to_a_via_of_10_by_10_nm_in_r²SCAN_ohm": 63.5}, "adhesion": {"the weakest cut": {"work_of_separation_J_m2": {"r²SCAN": 1.73, "PBEsol": 1.8, "RPBE": 1.25}, "O_atoms_on_each_half": {"lower": 1, "upper": 1}, "outer_layers_of_each_relaxed_half_ending_at_its_face": {"lower": "5 Ni + 5 Si (over 1.0 Å) / 5 Si / 1 Ni / 1 O + 1 Si", "upper": "5 Ni + 5 Si (over 0.8 Å) / 5 Si / 1 O + 1 Si"}, "work_functions_of_the_parted_faces_in_r²SCAN_eV": {"lower half": 4.84, "upper half": 5.03}}}, "other_low_forms": [{"upper_lead's_orientation": "turned by 180° about the normal from the given form's", "r²SCAN_energy_over_the_given_form_J_m2": 0.129, "the_conductor's_atoms_at_the_join_beyond_two_perfect_faces": 0, "r²SCAN_specific_resistance_fOhm_m2": 5.63}, {"upper_lead's_orientation": "turned by 180° about the normal from the given form's", "r²SCAN_energy_over_the_given_form_J_m2": 0.143, "the_conductor's_atoms_at_the_join_beyond_two_perfect_faces": 0, "r²SCAN_specific_resistance_fOhm_m2": 4.82}], "with_copper_for_comparison": {"Cu(111) | about 3 O atoms per nm² | Cu(111)": {"specific_resistance_fOhm_m2": {"r²SCAN": 0.345, "PBEsol": 0.337, "LAK": 0.352}, "work_of_separation_J_m2": {"r²SCAN": 2.54, "PBEsol": 2.65, "RPBE": 1.66}}}, "bonds_and_charges_in_r²SCAN": {"O": {"its_atoms": {"O": {"atoms": 2, "mean_bader_charge_e": -1.71}}, "their_neighbours": {"O-O": {"shortest_A": 3.52}, "O-Si": {"shortest_A": 1.62, "within_2.12_A": {"for_each_atom": 2.0, "mean_A": 1.62}}, "O-Ni": {"shortest_A": 3.22}}, "the_leads'_atoms_that_it_touches_beyond_that_range": {"Si": {"atoms": 4, "mean_bader_charge_e": 1.2}}}, "the leads' deeper relaxed planes": {"lower NiSi2": {"Si": {"atoms": 15, "mean_bader_charge_e": 0.52}, "Ni": {"atoms": 5, "mean_bader_charge_e": -0.99}}, "upper NiSi2": {"Si": {"atoms": 15, "mean_bader_charge_e": 0.52}, "Ni": {"atoms": 5, "mean_bader_charge_e": -0.99}}}, "net_bader_charge_e_per_nm2": {"O": -5.4}}, "notes": ["From the bottom up, the repeat's layers of atoms around the O are 5 Si / 5 Ni / 5 Si / 2 O + 2 Si + 1 Ni / 5 Si / 5 Ni / 5 Si, with 0.7, 0.8, 1.6, 1.6, 0.8 and 0.7 Å between their mean heights. The plane there that the fewest bonds between the leads' atoms cross has 63% as many as in the lower crystal, counting a bond as fading from 2.4 to 2.68 Å.", "On parting, 1 Ni of the leads moved by over 1 Å (up to 1.6), and the work includes whatever that rebuilding gains."], "structure": {"about": "The relaxed slab. Its first 30 atoms and its next 30 are perfect crystal, which the lower and the upper lead continue.", "cell_A": [[6.5966, 0.0, 0.0], [-3.2983, 9.5214, 0.0], [0.0, 0.0, 38.0]], "atoms_A": [["Si", 2.199, 7.617, 11.164], ["Si", 5.497, 1.904, 11.164], ["Si", -1.099, 5.713, 11.164], ["Si", 2.199, 0.0, 11.164], ["Si", 2.199, 3.809, 11.164], ["Ni", 1.099, 5.713, 10.387], ["Ni", 4.398, 0.0, 10.387], ["Ni", 4.398, 3.809, 10.387], ["Ni", -2.199, 7.617, 10.387], ["Ni", 1.099, 1.904, 10.387], ["Si", 3.298, 5.713, 9.61], ["Si", 0.0, 0.0, 9.61], ["Si", 0.0, 3.809, 9.61], ["Si", 0.0, 7.617, 9.61], ["Si", 3.298, 1.904, 9.61], ["Si", 4.398, 0.0, 8.055], ["Si", 4.398, 3.809, 8.055], ["Si", -2.199, 7.617, 8.055], ["Si", 1.099, 1.904, 8.055], ["Si", 1.099, 5.713, 8.055], ["Ni", 0.0, 7.617, 7.277], ["Ni", 3.298, 1.904, 7.277], ["Ni", 3.298, 5.713, 7.277], ["Ni", 0.0, 0.0, 7.277], ["Ni", 0.0, 3.809, 7.277], ["Si", 2.199, 7.617, 6.5], ["Si", 5.497, 1.904, 6.5], ["Si", -1.099, 5.713, 6.5], ["Si", 2.199, 0.0, 6.5], ["Si", 2.199, 3.809, 6.5], ["Si", 5.505, 1.903, 26.668], ["Si", 2.207, 7.616, 26.668], ["Si", 2.207, 3.807, 26.668], ["Si", 2.207, -0.002, 26.668], ["Si", -1.092, 5.711, 26.668], ["Ni", 1.107, 1.903, 27.445], ["Ni", -2.191, 7.616, 27.445], ["Ni", 4.406, 3.807, 27.445], ["Ni", 4.406, -0.002, 27.445], ["Ni", 1.107, 5.711, 27.445], ["Si", 0.008, -0.002, 28.223], ["Si", 3.306, 5.711, 28.223], ["Si", 3.306, 1.903, 28.223], ["Si", 0.008, 7.616, 28.223], ["Si", 0.008, 3.807, 28.223], ["Si", 4.406, 3.807, 29.777], ["Si", 4.406, -0.002, 29.777], ["Si", 1.107, 5.711, 29.777], ["Si", 1.107, 1.903, 29.777], ["Si", -2.191, 7.616, 29.777], ["Ni", 0.008, 3.807, 30.555], ["Ni", 0.008, -0.002, 30.555], ["Ni", 3.306, 5.711, 30.555], ["Ni", 3.306, 1.903, 30.555], ["Ni", 0.008, 7.616, 30.555], ["Si", 5.505, 1.903, 31.332], ["Si", 2.207, 7.616, 31.332], ["Si", 2.207, 3.807, 31.332], ["Si", 2.207, -0.002, 31.332], ["Si", -1.092, 5.711, 31.332], ["Si", 4.368, 3.922, 17.385], ["Si", -2.171, 7.651, 17.296], ["Si", 1.037, 1.795, 17.375], ["Si", 1.177, 5.826, 17.422], ["Si", 1.147, 9.458, 17.304], ["Ni", 3.289, 1.915, 16.702], ["Ni", 3.306, 5.734, 16.522], ["Ni", 0.021, 0.031, 16.447], ["Ni", -0.015, 3.816, 16.743], ["Ni", 0.035, 7.595, 16.476], ["Si", 5.472, 1.927, 15.888], ["Si", -1.073, 5.718, 15.865], ["Si", -1.063, 9.511, 15.869], ["Si", 2.177, 3.819, 15.835], ["Si", 2.232, 7.637, 15.833], ["Si", 3.303, 5.71, 14.259], ["Si", 0.012, 0.01, 14.219], ["Si", -0.011, 3.809, 14.346], ["Si", 0.022, 7.604, 14.239], ["Si", 3.287, 1.907, 14.333], ["Ni", 2.178, 3.795, 13.508], ["Ni", 2.221, 7.613, 13.46], ["Ni", 5.475, 1.929, 13.514], ["Ni", -1.095, 5.688, 13.489], ["Ni", 2.226, 0.01, 13.485], ["Si", 4.383, 3.809, 12.71], ["Si", -2.175, 7.614, 12.729], ["Si", 1.088, 1.9, 12.721], ["Si", 1.102, 5.71, 12.717], ["Si", 4.412, 0.007, 12.721], ["Si", -2.169, 7.651, 20.537], ["Si", 4.37, 3.922, 20.446], ["Si", 1.149, 9.457, 20.529], ["Si", 1.179, 5.826, 20.41], ["Si", 1.039, 1.795, 20.458], ["Ni", 0.037, 7.594, 21.356], ["Ni", -0.013, 3.816, 21.09], ["Ni", 0.023, 0.03, 21.386], ["Ni", 3.308, 5.734, 21.31], ["Ni", 3.291, 1.915, 21.13], ["Si", -1.07, 5.717, 21.967], ["Si", 5.475, 1.926, 21.944], ["Si", 2.235, 7.636, 22.0], ["Si", 2.18, 3.819, 21.997], ["Si", -1.06, 9.511, 21.963], ["Si", 0.017, 0.009, 23.613], ["Si", 3.308, 5.709, 23.574], ["Si", 3.292, 1.906, 23.499], ["Si", 0.027, 7.603, 23.593], ["Si", -0.006, 3.808, 23.486], ["Ni", 2.231, 0.009, 24.347], ["Ni", -1.089, 5.687, 24.343], ["Ni", 5.48, 1.928, 24.318], ["Ni", 2.227, 7.612, 24.372], ["Ni", 2.183, 3.794, 24.324], ["Si", -2.169, 7.613, 25.104], ["Si", 4.388, 3.808, 25.122], ["Si", 4.417, 0.005, 25.111], ["Si", 1.108, 5.708, 25.115], ["Si", 1.093, 1.899, 25.111], ["O", -2.163, 7.77, 18.916], ["O", 1.263, 9.305, 18.916], ["Si", 0.762, 3.806, 18.916], ["Si", 2.908, 2.557, 18.916], ["Ni", 2.842, 4.883, 18.916]]}, "run_times": ["r²SCAN relaxation of a bulk crystal, in our DFT code (3 atoms): 13 s on 16 vCPUs (Intel Xeon).", "r²SCAN relaxation of the bulk crystals on their common plane lattice, in our DFT code (3 atoms): 7 s on 16 vCPUs (Intel Xeon 6975P-C).", "search for the stack's forms with the learned potentials PET-MAD-XS and PET-MAD, 4 runs (122 atoms): 1,542 to 3,020 s each on 16 vCPUs (AMD EPYC, Intel Xeon).", "r²SCAN relaxation of the stack, in our DFT code, 12 runs (119 to 125 atoms): 159 to 1,685 s each on 16 vCPUs (AMD EPYC, Intel Xeon).", "r²SCAN single point of a strained bulk crystal, in our DFT code (3 atoms): 18 s on 16 vCPUs (Intel Xeon).", "r²SCAN single point, in our DFT code, 3 runs (122 to 125 atoms): 1,007 to 1,852 s each on 32 vCPUs (Intel Xeon).", "search for the weakest cut with the learned potentials PET-MAD-XS and PET-MAD, 2 runs (125 atoms): 315 to 533 s each on 16 vCPUs (AMD EPYC).", "r²SCAN relaxation of one of the parted halves, in our DFT code, 12 runs (61 to 64 atoms): 66 to 356 s each on 16 vCPUs (AMD EPYC, Intel Xeon).", "r²SCAN single point, in our DFT code, 2 runs (62 to 63 atoms): 581 to 585 s each on 16 vCPUs (AMD EPYC).", "PBEsol relaxation of a bulk crystal, in our DFT code (3 atoms): 5 s on 16 vCPUs (Intel Xeon 6975P-C).", "PBEsol single point, in our DFT code, 2 runs (62 to 63 atoms): 265 to 733 s each on 16 vCPUs (AMD EPYC).", "RPBE relaxation of a bulk crystal, in our DFT code (3 atoms): 7 s on 16 vCPUs (Intel Xeon).", "RPBE single point, in our DFT code, 2 runs (62 to 63 atoms): 614 to 966 s each on 16 vCPUs (AMD EPYC, Intel Xeon).", "PBEsol single point, in our DFT code (125 atoms): 680 s on 32 vCPUs (AMD EPYC 9755).", "RPBE single point, in our DFT code (125 atoms): 314 s on 32 vCPUs (AMD EPYC).", "r²SCAN transmission in our DFT code, 3 runs (212 to 215 atoms): 79 to 101 s each on one H100.", "PBEsol transmission in our DFT code (215 atoms): 74 s on one H100.", "LAK transmission in our DFT code (215 atoms): 92 s on one H100.", "LAK transmission in our DFT code (215 atoms): 11,177 s on 32 vCPUs (AMD EPYC 9755)."]}